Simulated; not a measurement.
{"formula": "Ca2MgSn9", "space_group": "P4/mmm", "property": "electric field gradients and quadrupole couplings", "method": {"name": "r²SCAN", "program": "dft", "known_error": "In our tests on 74 crystals, 83 quadrupole couplings of various elements lay typically 10% from the measured ones, and within 25% four times in five, though small ones can be far off."}, "notes": ["The gradients are for atoms at rest. Vzz is the tensor's principal value of largest size. A coupling is the size of eQVzz/h, for the isotope's tabulated quadrupole moment Q (Stone, IAEA, INDC(NDS)-0833, 2021). A site's number counts its element's sites in the structure's order.", "Spin–orbit coupling is left out, which can move the gradients at and beside Sn. In our tests it moved some heavy elements' by next to nothing, and Bi's in Bi₂Se₃ by over half.", "The remaining notes are on the crystal's structure and ground state.", "r²SCAN puts grey tin, the reference for Sn, about 0.1 eV per atom too far below white tin, the metal (against the real difference in Mehl et al., arXiv:2010.07168). So a metal's formation energy can be about 0.1 eV too high for each Sn atom, as our fit to measured intermetallics also finds, with a wide scatter. That changes its energy above the hull only where elemental Sn is a competing phase."], "caution": "Some of these results are doubtful; see the notes after them.", "values": {"sites": {"Ca": {"Vzz_1e21_V_per_m2": 0.21, "asymmetry": 0.0, "isotope": "43Ca", "quadrupole_coupling_size_MHz": 0.212, "highest_NQR_line_MHz": 0.045}, "Mg": {"Vzz_1e21_V_per_m2": -0.07, "asymmetry": 0.0, "Vzz_axis": "along c", "isotope": "25Mg", "quadrupole_coupling_size_MHz": 0.331, "highest_NQR_line_MHz": 0.099}, "Sn1": {"Vzz_1e21_V_per_m2": 2.52, "asymmetry": 0.0}, "Sn2": {"Vzz_1e21_V_per_m2": 12.9, "asymmetry": 0.01}, "Sn3": {"Vzz_1e21_V_per_m2": 14.1, "asymmetry": 0.0}, "Sn4": {"Vzz_1e21_V_per_m2": 9.6, "asymmetry": 0.15}}}, "structure": {"cell": {"a": 4.731, "c": 14.089}, "sites": [["Ca", "2g", 0, 0, 0.333], ["Mg", "1a", 0, 0, 0], ["Sn", "1c", 0.5, 0.5, 0], ["Sn", "2e", 0, 0.5, 0.5], ["Sn", "2h", 0.5, 0.5, 0.3296], ["Sn", "4i", 0, 0.5, 0.1593]], "relaxed_in": "r²SCAN", "starting_structure": "a calculated one from the Alexandria database"}, "ground_state": {"method": "r²SCAN", "program": "dft", "energy_above_hull_meV_per_atom": 107, "magnetic_order": "none"}, "notes_on_the_results": {"notes": ["At Mg, a coarser mesh of k-points changes the gradient by 35%.", "At Ca, Sn1, Sn2, Sn3 and Sn4, a coarser mesh of k-points may change the gradient by up to a quarter, or by 0.04 × 10²¹ V/m² where it is small."]}, "run_times": {"this_property": ["r²SCAN single point with electric field gradients (12 atoms, 588 k-points): 11 s on 16 vCPUs (AMD EPYC).", "r²SCAN single point with electric field gradients (12 atoms, 288 k-points): 32 s on 4 vCPUs (AMD EPYC).", "Together these used 5.1 vCPU-minutes."]}}